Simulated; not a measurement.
{"formula": "NiV4S8", "space_group": "C2/m", "property": "Bader charges", "method": {"name": "r²SCAN, with Bader's analysis of the density", "program": "our DFT code", "known_error": "In our tests on over 100 crystals, our DFT code's and VASP's mean charges of an element differed by 0.01 e in the median, and by about 0.3 e at most, in perchlorates, where our DFT code's match a calculation with all the electrons."}, "notes": ["A Bader charge is not an oxidation state: in a salt it's usually smaller, and in an alloy it also counts how the atoms share the space.", "Our own script averages the atoms' charges, and gives any maximum of the density on a bond between two like atoms of a non-metal or metalloid to those atoms.", "The remaining notes are on the crystal's structure and ground state.", "r²SCAN's large moments can open a gap in a chalcogenide or pnictide of Fe, Co or Ni that is really a metal, as FeSe is, though a real gap may also be over twice as wide.", "r²SCAN can choose the wrong magnetic order, or give one to a crystal that really has none."], "caution": "The crystal's structure or ground state is in some doubt; see the notes after the results.", "structure": {"cell": {"a": 11.195, "b": 6.789, "c": 7.993, "beta": 133.49}, "sites": [["Ni", "2a", 0, 0, 0], ["V", "4h", 0, 0.2805, 0.5], ["V", "4i", 0.2762, 0, 0.0391], ["S", "4i", 0.0136, 0, 0.318], ["S", "4i", 0.4415, 0, 0.6581], ["S", "8j", 0.2093, 0.2474, 0.1684]], "relaxed_in": "r²SCAN", "starting_structure": "a calculated one from the Materials Project"}, "values": {"mean_charges_e": {"Ni": 0.84, "V": 1.54, "S": -0.88}, "mean_basin_volumes_Å3": {"Ni": 10.4, "V": 9.0, "S": 21.8}}, "ground_state": {"method": "r²SCAN", "program": "our DFT code", "energy_above_hull_meV_per_atom": 22, "magnetic_order": "antiferromagnetic"}, "notes_on_the_results": {"notes": ["The remaining notes are on the crystal's structure and ground state.", "In its magnetic order, a distortion shifts atoms by up to 0.03 Å, which is averaged out in the structure that is given."]}, "run_times": {"this_property": ["Our DFT code, r²SCAN single point with Bader charges (26 atoms, 243 k-points, spin-polarised): 2.5 min on 16 vCPUs (AMD EPYC)."]}}